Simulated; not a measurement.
{"property": "capture of carriers at a defect's level", "host": "4H-SiC", "formula": "SiC", "space_group": "P6_3mc", "defect": "Si on a site of C", "symbol": "Si_C", "level": "(+1/0)", "lies_on": "the quasi-cubic site of C", "series": ["Capture at the levels of Si_C in 4H-SiC", "Capture at the (+1/0) level of Si_C in 4H-SiC, alone and with a neighbouring defect", "Capture at the (+1/0) level of defects on a site of C in 4H-SiC", "Capture at the (+1/0) level of Si on a group-IV site, in several hosts"], "method": "Every value is calculated by DFT, and not measured, in our plane-wave PAW DFT code. Each is under its method's name: the screened hybrid HSE06; DD-r²SCAN, which is r²SCAN with a share of 1/ε∞ = 0.151 of unscreened exact exchange; the middle-range hybrid HISS; or plain r²SCAN, whose gap is too narrow. The cell has 160 sites, on r²SCAN's lattice, with a shifted 2×2×2 k-mesh and smooth cutoffs centred on 390 eV (HSE06, DD-r²SCAN, HISS and r²SCAN). Each charge's start came from a search of many sites, shapes and spins in r²SCAN and HSE06, on an earlier build. HSE06 relaxed those starts. To find two states that a downhill path joins, one charge's structure is then given the other charge and relaxed. Each method relaxed both states at those spins, and followed each along the line through the minima, with closed shells kept unpolarised. Lower electronic states were searched for at both minima's structures, and not at the other points. The points take a looser SCF tolerance than the default, which moved a test's energy by under 0.2 meV. Where the carrier leaves its orbital on the defect, the difference of the two curves is extended as a straight line. Levels have Kumagai and Oba's correction (Phys. Rev. B 89, 195205), and count from that method's own band edges. The ions beyond the cell are added, as a second vibration that a point charge displaces, to the relaxation energies, Huang–Rhys factors, light, barriers and cross-sections. Cross-sections follow Alkauskas, Yan and Van de Walle (Phys. Rev. B 90, 075202), on each method's anharmonic curves. All take HSE06's electron–phonon coupling with the bands within 26 meV of the edge, uncorrected for the cell's charge, and a point charge's Sommerfeld factor at HSE06's harmonic mean mass. That analysis is by our own code. There is no spin–orbit coupling, dispersion term, vibrational entropy or narrowing of the gap by vibrations.", "lab_check": {"result": "This kind missed most of the marks that were set before it was compared with measurements. Only its levels passed. The figures are HSE06's, mostly for Si, Ge and GaN, and no gate oxide or silicon nitride was checked.", "levels": "Passed in HSE06 and DD-r²SCAN, and missed in the other two. 55 of 57 were found, and missed by 0.13 eV on average (10% of the gap), and by up to 0.67. DD-r²SCAN's missed by 0.13, HISS's by 0.18 and r²SCAN's by 0.28. Differences within a host missed by 0.14 eV, which is 90% of their mean size, though those over 0.2 eV had the right sign in 93% of pairs. The only three in oxides (Ga₂O₃ and ZnO) were all about 0.4 eV too shallow (34 to 71% of their depth). HSE06's gaps of GaN and AlN are 8% too narrow, and the other hybrids' 5 to 16% too wide. Oxides' gaps may be further off.", "relaxation_energies": "Missed. 20 were too large by 0.17 eV on average (53% of the measured mean), as an offset and not a factor, and the other hybrids' were larger still. In GaN about 0.07 eV of that comes from how the measured ones are defined. Changes within a host were good to 28%, and those over 0.1 eV had the right sign in 96% of pairs. Ten phonon energies were 37% too low, largely as they leave out the ions beyond the cell.", "light": "Missed. All 16 energies were too low, by 0.45 eV on average (17%; DD-r²SCAN's missed by 12% and HISS's by 11%) and by up to 1.3 in ZnO, though changes over 0.2 eV within a host all had the right sign. Ten widths in GaN were within 11% on average, but their order was unreliable.", "cross_sections": "Missed badly. 30 of 44 got a value. The 16 that release under three times their relaxation energy were off by a median factor of 10, and by up to 10⁵. The other 14 were off by a median factor of about 6,000, and by up to 10¹⁰ or more, nearly all too low, as were all 7 at attractive centres.", "barriers": "Missed. The cross-sections' own had a value for only 11, which missed by 0.02 eV on average, or as much as their size. Of the 16 classical barriers on the curves, 8 were under 0.1 eV, and the rest were 0.12 to 2.3 eV. So a high barrier or a small cross-section here doesn't show that the real capture is slow."}, "known_error": "A random sample, of 69 levels of 25 defects, was repeated in HSE06 in a cell about twice as large, at one k-point. In gaps over 2 eV the levels moved by 0.3% of the gap on average, the relaxation energies by 1.5% of their mean and the barriers by 5% of theirs. In narrower gaps those were 1.3%, 7% and 27%, the last mostly in a few cases. Cross-sections typically moved under twofold, but at worst by over 10⁵ (in Ge). By the later, fuller set of those repeats, about one in nine distances between the minima, and one in seven Huang–Rhys factors, moved by 10% or more. Searching 26 crossings in all coordinates changed their barriers by about 20% of their mean, and lowered 5 by over 0.1 eV. In a small cell, VASP's HSE06 repeated 172 sums of the two relaxation energies to 0.3% of their mean in the wider gaps, and to 0.5% in the narrower. In one more it ended in another electronic state, and was 55% higher. A barrier that rests on an extended curve is rough. Searching 61 defects again, with three times the random moves, found a lower state at 7 of their 183 stable charges (4%).", "definitions": "Q is the mass-weighted distance along the straight line from the higher charge's minimum (x = 0) to the lower's (x = 1). A charge's relaxation energy is its energy at the other's structure above its own minimum. Its phonon energy is from the cell's curvature along Q about that minimum, and its Huang–Rhys factor counts the phonons in its relaxation. A barrier on the curves is the least classical energy at which the two states meet, with the carrier at its band's edge. Tunnelling or a crossing off the line can make a real activation energy far lower, and a repulsive centre's field adds to it. Marcus's is (released − λ)²/4λ, for the mean relaxation energy λ, where the two are within twofold. A capture is inverted if it releases more than the final charge's relaxation energy. Light's energies are vertical ones, between the level and that band's edge. They're given where they lie in the gap and both charges keep the carrier on the defect, and don't show that it glows. A width is at half height, for a Gaussian. It takes one vibration along the line for all those in the cell, and so is narrower than they would give wherever soft and stiff ones both take part. A cross-section is for direct capture by many phonons alone, into one final structure, and is the coefficient over √(3kT/m), with the density-of-states mass. It leaves out capture through excited or hydrogen-like states, other vibrations, Auger capture and light, so a real one can be far larger. The carrier is taken to be in its band, though many oxides trap holes by themselves. A host's atom between the sites, with an empty site beside it, has sometimes just swung aside by about 1 Å, with its bonds whole. A small v is a vacancy.", "band_gap_eV": {"HSE06": 3.14, "DD-r²SCAN": 3.5, "HISS": 3.68, "r²SCAN": 2.61}, "level_above_valence_band_eV": {"HSE06": 0.3, "DD-r²SCAN": 0.42, "HISS": 0.45, "r²SCAN": 0.06}, "distance_between_the_minima_u½Å": {"HSE06": 0.71, "DD-r²SCAN": 0.7, "HISS": 0.77, "r²SCAN": 0.56}, "longest_move_of_an_atom_Å": {"HSE06": 0.05, "DD-r²SCAN": 0.05, "HISS": 0.06, "r²SCAN": 0.04}, "part_of_each_relaxation_energy_from_ions_beyond_the_cell_eV": 0.09, "states": [{"charge": 1, "net_spin_μB": 1, "structure_in_HSE06": "One Si lies on a 4-fold site of C, with 4 Si at 2.16 to 2.25 Å.", "relaxation_energy_eV": {"HSE06": 0.31, "DD-r²SCAN": 0.31, "HISS": 0.39, "r²SCAN": 0.19}, "phonon_energy_meV": {"HSE06": 62, "DD-r²SCAN": 63, "HISS": 65, "r²SCAN": 59}, "Huang_Rhys_factor": {"HSE06": 4.3, "DD-r²SCAN": 4.3, "HISS": 5.3, "r²SCAN": 2.5}}, {"charge": 0, "net_spin_μB": 0, "structure_in_HSE06": "One Si lies on a 4-fold site of C, with 4 Si at 2.15 Å.", "relaxation_energy_eV": {"HSE06": 0.37, "DD-r²SCAN": 0.38, "HISS": 0.46, "r²SCAN": 0.27}, "phonon_energy_meV": {"HSE06": 71, "DD-r²SCAN": 72, "HISS": 74, "r²SCAN": 71}, "Huang_Rhys_factor": {"HSE06": 4.8, "DD-r²SCAN": 4.7, "HISS": 5.7, "r²SCAN": 3.3}}], "electron_capture": {"reaction": "Si_C(+1) + e⁻ → Si_C(0)", "centre": "attractive", "energy_released_eV": {"HSE06": 2.84, "DD-r²SCAN": 3.08, "HISS": 3.23, "r²SCAN": 2.55}, "barrier_on_the_curves_eV": {"HSE06": "over 2.5", "DD-r²SCAN": "over 2.5", "HISS": "over 2.5", "r²SCAN": "over 2.5"}, "Marcus's_barrier_eV": {"HSE06": "over 2.5", "DD-r²SCAN": "over 2.5", "HISS": "over 2.5", "r²SCAN": "over 2.5"}, "emitted_light_eV": {"HSE06": 2.47, "DD-r²SCAN": 2.7, "HISS": 2.78, "r²SCAN": 2.28}, "its_width_at_0_K_eV": {"HSE06": 0.42, "DD-r²SCAN": 0.42, "HISS": 0.46, "r²SCAN": 0.38}, "absorbed_light_that_frees_the_carrier_eV": {"DD-r²SCAN": 3.39, "HISS": 3.62}, "doubts_on_the_cross_section": "In HSE06 the capture releases over three times its relaxation energy, where one vibration gives far too little, and other routes usually take over. An attractive centre often captures much faster through its hydrogen-like states.", "direct_multiphonon_cross_section_at_300_K_cm²": {"HSE06": "under 1e-24", "DD-r²SCAN": "under 1e-24", "HISS": "under 1e-24", "r²SCAN": "under 1e-24"}, "in_HSE06": {"coupling_eV_per_u½Å": 0.0046, "coupling_taken_at": "Si_C(0)", "Sommerfeld_factor_at_300_K": 9.5}}, "hole_capture": {"reaction": "Si_C(0) + h⁺ → Si_C(+1)", "centre": "neutral", "energy_released_eV": {"HSE06": 0.3, "DD-r²SCAN": 0.42, "HISS": 0.45, "r²SCAN": 0.06}, "barrier_rests_on_an_extended_curve_in": "DD-r²SCAN and HISS", "barrier_on_the_curves_eV": {"HSE06": 0.0, "DD-r²SCAN": 0.01, "HISS": 0.0, "r²SCAN": 0.03}, "Marcus's_barrier_eV": {"HSE06": 0.0, "DD-r²SCAN": 0.0, "HISS": 0.0, "r²SCAN": 0.03}, "emitted_light_eV": {"DD-r²SCAN": 0.11, "HISS": 0.06}, "absorbed_light_that_frees_the_carrier_eV": {"HSE06": 0.67, "DD-r²SCAN": 0.8, "HISS": 0.91, "r²SCAN": 0.33}, "doubts_on_the_cross_section": "A value over 2.6e-14 cm² passes what s-wave scattering allows at 300 K, so it only shows that the capture is very fast.", "direct_multiphonon_cross_section_at_300_K_cm²": {"HSE06": 3.8e-14, "DD-r²SCAN": 3.2e-14, "HISS": 3.9e-14, "r²SCAN": 1.5e-14}, "its_range_among_the_hybrids_in_decades": 0.1, "in_HSE06": {"coupling_eV_per_u½Å": 0.13, "coupling_taken_at": "Si_C(+1)", "Sommerfeld_factor_at_300_K": 1.0, "coefficient_at_300_K_cm³_per_s": 3.5e-07, "cross_section_cm²": {"150 K": 5.6e-14, "450 K": 3e-14}, "its_activation_energy_near_300_K_eV": -0.02}}, "agreement_between_methods": {"the_level_lies": {"in the gap's lower half": "HSE06, DD-r²SCAN, HISS and r²SCAN"}, "the_lower_barrier_on_the_curves_is": {"the hole's": "HSE06, DD-r²SCAN, HISS and r²SCAN"}, "the_electron's_capture_is": {"inverted": "HSE06, DD-r²SCAN, HISS and r²SCAN"}, "the_hole's_capture_is": {"not inverted": "HSE06 and r²SCAN", "inverted": "DD-r²SCAN and HISS"}, "range_of_λ_among_the_hybrids_as_percent_of_its_mean": 21}, "atoms_in_HSE06": {"orbital_that_takes_the_carrier": "By Löwdin's projections at x = 0.5 and one k-point, which can make like atoms differ, it has 25% on Si1 (mostly p), 13% on Si5 (mostly p), 7% on C2 (mostly p), 6% on C3 (mostly p) and 5% on C4 (mostly p), and 10% on the half of the atoms that is furthest from the defect.", "bonds_and_near_distances_that_change_most_Å_from_+1_to_0": ["Si5–Si1 2.248 → 2.150", "Si7–C2 1.901 → 1.857", "Si8–C3 1.900 → 1.861", "Si5–C4 1.846 → 1.880", "Si5–C3 1.847 → 1.874", "Si6–C1 1.879 → 1.857"], "columns": "atom | place at x = 0, in Å from the defect's middle | move to x = 1, in Å | moments at x = 0 and 1, in μB", "nearest_atoms": ["Si1 | 0.00 0.00 0.00 | 0.00 0.04 0.02 | 0.23 0.00", "Si2 | 0.00 0.06 -2.16 | 0.00 -0.02 0.03 | 0.02 0.00", "Si3 | -1.78 -0.95 0.78 | 0.03 -0.02 -0.02 | 0.03 0.00", "Si4 | 1.79 -0.95 0.79 | -0.03 -0.02 -0.03 | 0.04 0.00", "Si5 | 0.01 2.10 0.79 | 0.00 -0.05 -0.03 | 0.15 0.00", "C1 | 1.57 -2.66 0.04 | 0.01 -0.02 0.00 | 0.04 0.00", "C2 | -1.56 2.73 0.04 | -0.01 0.04 0.01 | 0.07 0.00", "C3 | 1.58 2.73 0.04 | 0.01 0.04 0.01 | 0.06 0.00", "C4 | 0.01 1.85 2.62 | 0.00 0.01 0.02 | 0.05 0.00", "Si6 | 3.10 -3.54 0.68 | -0.01 -0.01 -0.01 | 0.01 0.00", "Si7 | -1.55 4.51 0.68 | -0.01 0.00 -0.01 | 0.02 0.00", "Si8 | 1.56 4.52 0.68 | 0.00 0.00 0.00 | 0.02 0.00"]}, "curves_in_HSE06": {"columns": "x | Q in u½Å | the cell's energy in eV above its own minimum, of Si_C(+1) | of Si_C(0). Brackets mark a point that the curve leaves out, as one charge's electrons are changing their state there or before it, and a dash one that wasn't obtained.", "points": ["-3.47 | -2.46 | 2.583 | 4.769", "-2.51 | -1.78 | 1.390 | 3.112", "-1.63 | -1.15 | 0.594 | 1.823", "-0.78 | -0.55 | 0.139 | 0.876", "0.00 | 0.00 | 0.000 | 0.286", "0.25 | 0.18 | 0.014 | 0.163", "0.50 | 0.35 | 0.057 | 0.073", "0.75 | 0.53 | 0.128 | 0.019", "1.00 | 0.71 | 0.222 | 0.000", "1.69 | 1.20 | (0.472) | 0.147", "2.38 | 1.69 | – | 0.612", "3.07 | 2.17 | – | 1.414", "3.77 | 2.67 | – | 2.616"]}, "host_crystal": {"primitive_cell_Å": ["3.0779 0.0000 0.0000", "-1.5390 2.6655 0.0000", "0.0000 0.0000 10.0772"], "supercell_matrix": [[0, 4, 0], [2, -1, -1], [-5, -2, 0]], "nearest_image_Å": 12.3, "means_over_directions_in_r²SCAN": {"optical_permittivity": 6.64, "static_permittivity": 10.0, "mean_longitudinal_optical_phonon_meV": 121}, "masses_of_one_band_and_valley_in_HSE06": {"electron": {"density_of_states": 0.35, "harmonic_mean": 0.34}, "hole": {"density_of_states": 1.6, "harmonic_mean": 0.68}}}, "run_times": ["HSE06 relaxation and search for lower electronic states in our DFT code, 3 runs (160 atoms): 20 to 27 s each on one H200.", "HSE06 in our DFT code: both charges' relaxations, the points of both curves, and the searches for lower electronic states (160 atoms): 162 s on one H200.", "HSE06 relaxation of the perfect supercell, and band edges in the primitive cell, in our DFT code (160 atoms): 12 s on one H200.", "HSE06 electron–phonon couplings with the band edges in our DFT code (160 atoms): 103 s on one H200.", "DD-r²SCAN in our DFT code: both charges' relaxations, the points of both curves, and the searches for lower electronic states (160 atoms): 214 s on one H100.", "DD-r²SCAN relaxation of the perfect supercell, and band edges in the primitive cell, in our DFT code (160 atoms): 15 s on one H100.", "HISS in our DFT code: both charges' relaxations, the points of both curves, and the searches for lower electronic states (160 atoms): 266 s on one H200.", "HISS relaxation of the perfect supercell, and band edges in the primitive cell, in our DFT code (160 atoms): 33 s on one H200.", "r²SCAN in our DFT code: both charges' relaxations, the points of both curves, and the searches for lower electronic states (160 atoms): 381 s on 32 vCPUs (AMD EPYC).", "r²SCAN relaxation of the perfect supercell, and band edges in the primitive cell, in our DFT code (160 atoms): 17 s on 32 vCPUs (AMD EPYC)."]}